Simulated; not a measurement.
{"film": "amorphous In–Ga–Zn oxide (In:Ga:Zn = 2:1:1)", "defect": "one added H", "method": "Plane-wave PAW DFT in VASP 6.6.1, with the potentials In_d, Ga_d_GW, Zn, O and H, at 450 eV, in a periodic amorphous cell of about 72 metal atoms, made self-consistent at the one k-point (¼, ¼, ¼). Each run begins with a rough one in PBEsol, which in a charged cell gives a BRMIX warning, as it starts from neutral atoms. Every run is a single point at a structure that r²SCAN relaxed in our DFT code, in a cell that a learned potential had quenched. A defect's structure is a minimum from a search about one site. It needn't be the lowest there, nor its charge the stable one. The cell has one defect for about 100 O, and a uniform background cancels any charge. Its O are matched to the perfect film's by the least movement, which also names any vacant site, and a distance from the defect is from the nearest of that site and its H. r²SCAN and LAK are meta-GGAs, and HSE06 is a screened hybrid. A quadrupole coupling, as NMR sees it, is C_Q = eQV_zz/h, where V_zz is the largest principal value in size of the electric field gradient at the nucleus, with the atoms at rest and no spin. η is that tensor's asymmetry, from 0 to 1, and near 1 the sign of C_Q means little. Q is 2.85783 for ²H, −25.58 for ¹⁷O, 772 for ¹¹⁵In, 107 for ⁷¹Ga and 122 for ⁶⁷Zn, in mb (Pyykkö, Mol. Phys. 116, 1328, 2018), the last good to 8%. The cores are frozen, so their polarisation is left out. The atoms described are any H, any hydroxyl's O, the nearest metal to any H on metal and, where electrons are trapped, the nearby metal or pair of metals whose spheres gain most s electrons in r²SCAN. Beside an H, those must also match the metals that hold the electrons in our DFT code. If that leaves no O or no metal, the most changed one is added, which is that within 4 Å whose 1s level the defect moves most, up or down. In, Ga and Zn count as bonded to O within 2.65, 2.35 and 2.5 Å, and to H within 2.45, 2.2 and 2.25, and H to O within 1.3.", "film's_making": "The film is modelled by 8 cubic, periodic and stoichiometric cells of 171 atoms, with no surface and no hydrogen of their own. A learned potential cooled each from a melt, at 10 K/ps from 1,900 to 700 K, at no pressure. r²SCAN relaxed the cells to zero pressure, though a cube keeps a shear stress of about 1 GPa, and aged them: it put a vacancy (neutral, and +2) or a proton at each O, or a hydride beside each metal atom, relaxed, undid that and relaxed again, and kept any form that was over 0.04 eV lower with no O–O or metal–metal bond. A wider search can still find lower ones. A sputtered or ALD film isn't made so, and its structure may differ.", "known_errors": "Against PySCF's r²SCAN with all electrons in 11 small molecules, the gradients at In, Ga and Zn were on average 10 to 12% too small with the usual potentials, and 2 to 4% with semicore ones, which free the next s and p shells. With either they were about 4% too small at O, and 3% too large at H. In four cells of amorphous InGaZnO₄, semicore potentials raised In's by 10%, Ga's by 9% and Zn's by 4%. No value here is corrected for that. In five defects' cells with the usual potentials, a cutoff of 600 eV or four k-points moved an element's in r²SCAN by under 1% on average. No larger cell was tried, and no second code has repeated a film.", "lab_check": "Against seven measured couplings of Zn, Ga and O in crystalline oxides and hydroxides, r²SCAN's median miss was 20%, which misses our bar of 15%, LAK's 20% and HSE06's 18%. r²SCAN's were 20 to 26% too small at three Ga, 43% at the one Zn, and up to 17% too large at three O. With semicore potentials, which we tried afterwards, its median miss was 18%. We found none at In or H, or in a film.", "series": "Quadrupole couplings: added H atoms in amorphous In–Ga–Zn oxide (In:Ga:Zn = 2:1:1)", "cell": {"name": "cell 6, site 140", "atoms_with_no_defect": "In36 Ga18 Zn18 O99", "side_Å": 13.0, "film's_density_g/cm³": 6.1}, "charge": "+1", "hydrogen_is": "a hydroxyl", "atoms_within_4_Å_of_the_defect_or_described_below,_by_their_numbers_in_this_cell,_xyz_in_Å": "H 171: 0.00 0.00 0.00; O 162: -0.70 -0.65 -0.18; O 111: -0.15 1.19 2.01; O 156: 0.72 1.51 -1.65; Zn 69: -1.15 -0.39 2.07; Ga 37: -2.31 0.22 -0.83; O 170: 2.24 -0.59 -1.12; In 13: 0.42 -0.24 -2.64; Zn 60: -0.55 -2.70 0.60; O 141: -2.16 2.03 -0.81; Ga 39: 2.40 1.84 -0.85; O 140: 1.44 -2.71 0.95; O 129: -2.75 0.61 1.55; O 96: -1.89 -0.14 -2.69; Ga 40: 2.40 -2.33 -0.53; O 166: -1.45 -2.18 2.28; In 3: -1.83 2.47 1.66; O 110: 2.97 1.81 1.00; In 30: -0.36 3.33 -1.47; O 76: -2.39 -2.68 -0.89; O 137: 0.16 -2.12 -3.35; Zn 64: 3.44 0.28 2.01", "nuclei": [{"nucleus": "²H of atom 171", "is": "a hydroxyl's H", "neighbours_(and_how_many_O_each_metal_has)": "nearest O at 0.973 and 2.35 Å; its O has Ga at 1.94 Å (4 O), Zn at 2.19 Å (5 O), Zn at 2.31 Å (4 O)", "C_Q_MHz": {"r²SCAN": 0.277, "LAK": 0.276, "HSE06": 0.279}, "η": {"r²SCAN": 0.03, "LAK": 0.03, "HSE06": 0.03}}, {"nucleus": "¹⁷O of atom 162", "is": "a hydroxyl's O", "neighbours_(and_how_many_O_each_metal_has)": "Ga at 1.94 Å (4 O), Zn at 2.19 Å (5 O), Zn at 2.31 Å (4 O); H at 0.973 Å", "from_the_defect_Å": 0.97, "in_the_perfect_film": "Ga at 1.89 Å (5 O), Zn at 2.07 Å (5 O), Zn at 2.09 Å (4 O), In at 2.14 Å (5 O)", "moved_from_there_Å": 0.12, "in_the_perfect_film_in_r²SCAN": {"C_Q_MHz": 4.4, "η": 0.49}, "C_Q_MHz": {"r²SCAN": -5.94, "LAK": -6.2, "HSE06": -5.96}, "η": {"r²SCAN": 0.76, "LAK": 0.71, "HSE06": 0.76}}, {"nucleus": "⁶⁷Zn of atom 69", "is": "the most changed metal within 4 Å", "neighbours": "O at 1.83, 1.87, 1.96 and 2.31 Å; nearest metal Zn at 2.80 Å", "from_the_defect_Å": 2.4, "in_the_perfect_film": "O at 1.86, 1.86, 2.05 and 2.09 Å; nearest metal Zn at 2.68 Å", "moved_from_there_Å": 0.32, "in_the_perfect_film_in_r²SCAN": {"C_Q_MHz": -36.8, "η": 0.13}, "C_Q_MHz": {"r²SCAN": 43.2, "LAK": 43.7, "HSE06": 44.4}, "η": {"r²SCAN": 0.88, "LAK": 0.86, "HSE06": 0.94}}], "other_atoms_within_4_Å": {"columns": "the atom (and its neighbours), its distance from the defect in Å, C_Q in MHz in the perfect film in r²SCAN, the same here in r²SCAN, LAK and HSE06, and η here in r²SCAN", "rows": ["O 111 (In2Zn) 2.34 3.10 2.72 2.46 2.86 0.22", "O 156 (In2Ga) 2.36 5.37 5.33 4.87 5.62 0.21", "Ga 37 (4 O, was 5 O) 2.47 21.4 18.0 18.3 18.7 0.95", "O 170 (In2Ga) 2.57 3.79 3.41 3.18 3.57 0.50", "In 13 (5 O) 2.69 -339 -473 -471 -501 0.51", "Zn 60 (5 O) 2.82 -18.2 17.3 17.8 17.7 0.92", "O 141 (In3Ga) 3.07 3.51 3.32 3.14 3.48 0.24", "Ga 39 (4 O) 3.14 21.3 -19.2 -19.3 -19.8 0.98", "O 140 (InGaZn) 3.21 5.22 5.38 4.96 5.64 0.23", "O 129 (InGaZn, was InGa2Zn) 3.22 3.59 3.41 3.22 3.56 0.79", "O 96 (In2GaZn) 3.29 2.51 2.47 2.33 2.55 0.09", "Ga 40 (4 O) 3.39 24.3 23.2 23.2 24.1 0.65", "O 166 (GaZn2) 3.48 3.98 4.35 4.13 4.47 0.39", "In 3 (6 O) 3.49 -221 238 236 248 0.88", "O 110 (Ga2Zn) 3.62 4.87 4.72 4.44 4.89 0.53", "In 30 (6 O) 3.66 200 204 202 215 0.14", "O 76 (In2Zn2) 3.70 3.34 2.64 -2.56 2.85 1.00", "O 137 (In2Zn) 3.96 -3.56 -2.74 -2.55 -2.90 0.93", "Zn 64 (3 O) 3.99 53.2 52.9 53.7 53.4 0.49"]}, "run_times": ["r²SCAN ground state, with core levels and field gradients, in VASP, 2 runs (171 to 172 atoms): 719 to 968 s each on 16 vCPUs (AMD EPYC).", "LAK ground state, with core levels and field gradients, in VASP (172 atoms): 634 s on 16 vCPUs (Intel Xeon).", "HSE06 ground state, with core levels and field gradients, in VASP (172 atoms): 2,972 s on 16 vCPUs (AMD EPYC)."]}